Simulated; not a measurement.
{"formula": "Nb3Ir", "space_group": "Pm-3n", "property": "relaxed structure and ground state", "method": {"name": "optB86b-vdW", "program": "VASP 6.6.1", "in_general": "The crystal is relaxed with density functional theory in VASP, a plane-wave PAW code, using optB86b-vdW, a nonlocal van der Waals functional, with spin. DFT starts from a learned potential's guess (PET-MAD or PET-OMat) where that lies near the starting structure, and from the starting structure too where the guess goes far. A few collinear magnetic orders are tried wherever a moment survives, and the relaxation keeps the starting symmetry unless such an order lowers it. All this is at 0 K, for perfectly ordered crystals, without zero-point energy, spin–orbit coupling or a Hubbard U. VASP gives the energies, forces and stresses, and our own optimiser moves the atoms and the cell, with the stress corrected for the finite cutoff."}, "structure": {"cell": {"a": 5.137}, "sites": [["Nb", "6c", 0.25, 0, 0.5], ["Ir", "2a", 0, 0, 0]], "relaxed_in": "optB86b-vdW", "starting_structure": "a measured one from the Crystallography Open Database", "before_relaxation": {"space_group": "Pm-3n", "cell": {"a": 5.131}, "sites": [["Nb", "6c", 0.25, 0, 0.5], ["Ir", "2a", 0, 0, 0]]}}, "values": {"volume_Å3_per_atom": 16.95, "density_g_per_cm3": 11.54, "formation_energy_eV_per_atom": -0.425, "band_gap_eV": 0.0, "magnetic_order": "none"}, "measured": ["Measured at an unlisted temperature: a = 5.131 Å (Geller et al., Journal of the American Chemical Society 77, 1502, 1955; COD 4124664). The relaxed volume is 0.3% larger."], "notes_on_the_results": {"notes": ["Relaxed Nb₃Ir: space group Pm-3n, 8 atoms in the primitive cell, 16.95 Å³ per atom, 11.54 g/cm³", "Neighbours: Nb has 10 Nb (2 at 2.57 and 8 at 3.15 Å) and 4 Ir at 2.87 Å. Ir has 12 Nb at 2.87 Å [icosahedron].", "Formation energy: −0.425 eV per atom, from bcc Nb (space group Im-3m) and fcc Ir (space group Fm-3m).", "Magnetism: no moments. No lower state came from starting with parallel or opposed spins.", "Band gap (optB86b-vdW): none, so it is a metal. The density of states at the Fermi level, averaged over about 0.1 eV, is 0.71 per eV per atom."]}, "run_times": {"this_calculation": ["VASP, optB86b-vdW single point, 8 runs (8 atoms): from 42 s (32 k-points, spin-polarised, light settings) to 1.8 min (256 k-points, spin-polarised, light settings) on 16 vCPUs, summing to 10 min.", "VASP, optB86b-vdW single point (16 atoms, 128 k-points, spin-polarised, light settings): 4.2 min on 32 vCPUs (Intel Xeon).", "The learned potential PET-OMat, finite-difference Hessian to precondition DFT's relaxation (8 atoms): 7 s on 4 vCPUs (Intel Xeon).", "VASP, optB86b-vdW relaxation (8 atoms, 128 k-points, 3 steps): 2.3 min on 16 vCPUs (Intel Xeon).", "VASP, optB86b-vdW single point with band energies (8 atoms, 500 k-points, bands at 44 k-points): 89 s on 16 vCPUs (AMD EPYC).", "Together these used 6.0 vCPU-hours."]}}